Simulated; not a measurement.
{"formula": "HfS2", "space_group": "P6_3/mmc", "property": "Raman spectrum", "method": {"name": "harmonic modes at Γ, from force constants by displacements in r²SCAN+rVV10, and Born charges and Raman tensors by perturbation theory in r²SCAN, with Placzek's formula for a powder's areas at 532 nm and 300 K, off resonance", "program": "The DFT code, with our own scripts for the modes, their symmetries and their areas", "known_error": "In our tests on 40 insulators, half of 110 measured Raman lines were met within 1.4%, and nine in ten within 7%; the line of largest area was the one that is measured strongest in 8 of 10 crystals (whose spectra we took from memory), and no efficiency was set against a measured one."}, "notes": ["Strongest means of largest area. Widths aren't calculated, and a narrow line may stand taller.", "The values leave out spin–orbit coupling.", "The remaining notes are on the crystal's structure and ground state.", "The gap in r²SCAN+rVV10 is typically 20 to 30% too narrow, by our tests."], "caution": "Some of these results are doubtful; see the notes after them.", "structure": {"cell": {"a": 3.63, "c": 12.9}, "sites": [["Hf", "2a", 0, 0, 0], ["S", "4f", "1/3", "2/3", 0.1114]], "relaxed_in": "r²SCAN+rVV10", "starting_structure": "a calculated one from the Alexandria database"}, "values": {"lines_allowed_by_symmetry": 3, "strongest_line_cm-1": 334, "strongest_line_percent_of_area": 70, "strongest_line_efficiency_1e-9_per_cm_per_sr": 1600, "total_efficiency_1e-9_per_cm_per_sr": 2300, "lines": [{"frequency_cm-1": 262, "symmetry": "E1g", "area_percent_of_strongest": 3, "kinetic_energy_and_motion": "S 100%"}, {"frequency_cm-1": 263, "symmetry": "E2g", "area_percent_of_strongest": 41, "kinetic_energy_and_motion": "S 100%"}, {"frequency_cm-1": 334, "symmetry": "A1g", "area_percent_of_strongest": 100, "kinetic_energy_and_motion": "S 100%"}], "optical_modes_by_where_symmetry_allows_them": {"Raman": "A1g + E1g + E2g", "infrared": "A2u + E1u", "neither Raman nor infrared": "B1g + 2B2u + 2E2u"}, "mean_electronic_permittivity": 6.67}, "measured": ["Measured on HfS2 (P-3m1): electronic permittivity 6.2 (in the basal plane).", "Measured on HfS2 (P-3m1): electronic permittivity 6.3 (in the basal plane, FTIR micro-reflectance).", "Measured on HfS2 (CdI2 type, P-3m1): electronic permittivity 5.3 (in the basal plane, 298 K, infrared reflectance)."], "ground_state": {"method": "r²SCAN+rVV10", "program": "dft", "energy_above_hull_meV_per_atom": 26, "magnetic_order": "none"}, "notes_on_the_results": {"notes": ["In the vibration at 334 cm⁻¹, with the largest move of an atom taken as 0.1 Å, the first-order changes of length include +0.06 Å for Hf–S (2.54 Å long).", "With a least direct gap of only 2.00 eV in r²SCAN+rVV10, the Raman strengths are rough, and in our test a gap of 1.2 eV gave ZnO the wrong strongest line. They grow fast as a gap narrows, so any error in the gap shows in them, and a laser of 2.33 eV that is near the real gap, or above it, gives other strengths, by resonance.", "The lowest frequency is too near zero to tell whether the crystal would distort, since for such a vibration a real one under 20 cm⁻¹ can't be told from an imaginary one.", "An imaginary mode, E2u at 15i cm⁻¹, isn't Raman-active, and so isn't among the lines.", "Its harmonic spectrum, by frozen waves, has a mode of 15i cm⁻¹ at Γ, so the crystal may distort at 0 K, and all of this is for the undistorted structure.", "The remaining notes are on the crystal's structure and ground state.", "The crystal lies 26 meV per atom above another structure of this formula, in space group P-3m1."]}, "run_times": {"this_property": ["r²SCAN+rVV10 finite-difference Γ-point phonons with their ground state (6 atoms, 192 k-points): 14 s on 16 vCPUs (AMD EPYC).", "r²SCAN DFPT permittivity and Born charges with their ground state (6 atoms, 192 k-points, 576-point k-mesh for the density and further k-points of its own for the field's response): 57 s on 4 vCPUs (AMD EPYC).", "r²SCAN DFPT Raman tensors and χ⁽²⁾ with their ground state (6 atoms, 98 k-points, 576-point k-mesh for the density and further k-points of its own for the field's response): 1.8 min on 16 vCPUs (AMD EPYC).", "Together these used 37 vCPU-minutes."]}}